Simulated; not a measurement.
{"property": "adsorption energy", "adsorbate": "SiMe3(NHSiMe3)", "adsorbate_name": "hexamethyldisilazane", "adsorbate_formula": "C6H19NSi2", "surface": "bare Ir(111)", "series": ["Adsorption of trimethylsilyl compounds, Me3SiX, on bare Ir(111), changing the group X", "Adsorption of SiMe3(NHSiMe3) on the close-packed faces of bare metals, changing the metal"], "definition": "The energy of the slab with one adsorbate, less those of the relaxed clean slab and the free adsorbate, so that a negative one means binding. It has no zero-point, thermal or spin–orbit term.", "method": "Plane-wave PAW DFT, with a dipole correction and Gaussian smearing of 0.2 eV, extrapolated to none. r²SCAN+rVV10 relaxed the slabs at a cutoff of 570 eV with a shifted 2×2 mesh, and their energies are single points with a shifted 3×3 mesh. rev-vdW-DF2 and vdW-DF2 each relaxed the lowest structure and its references again, with no search of its own (so a looser form may be lower in it) and with the slab scaled to its own lattice, at 510 eV (570 for vdW-DF2). The free adsorbate is in a box, at Γ with 0.01 eV of smearing, relaxed from a conformer that the learned potential OrbMol chose. The DFT code's cutoffs are the middle of a smooth edge, and its single points have its search for lower electronic states. The slab's runs have no spin.", "slab": "The slab was cut from the bulk crystal, with 4 atomic layers. The lowest 2 are held at the bulk's places. Its cell has 64 Ir, and one adsorbate on one side, which is 0.98 per nm².", "search": "The learned potential PET-MAD with D3 and another learned potential proposed poses from 240 starts and 48 further moves. DFT took a few steps in 10 trials, and went on to relax 5. The search was for the whole molecule, and didn't look for its reactions, whose products may lie much lower. Starts were put in contact, so a barrier may lie between the gas and a structure here.", "known_errors": "Against 16 measured energies of NH₃ and small organic molecules on Cu, Ag, Au and Pt, r²SCAN+rVV10 failed our check. It missed them by 0.22 eV on average (31% of their mean), always binding too strongly, and changes between like cases by 0.22 eV (42%). The other methods' errors in the energies were 11% in rev-vdW-DF2, 34% in vdW-DF2 and 55% in RPBE (4 cases). None of those adsorbates had Si. Against the RPA on its own structures, on Cu, Ru, Mo and TiN, r²SCAN+rVV10 bound molecules more strongly by 0.42 eV on average (44%, in 38 cases), and atoms and radicals by 0.45 eV (12%, in 17). rev-vdW-DF2 did so by 21% and 13%. In 70 random cases, two searches that were at least as thorough as this one differed by over 0.05 eV in five (by up to 1.2 eV, or about 50%), and in a sixth only one of them found a minimum with the molecule whole. So a lower structure is missed in a few per cent or more. In 25 cases, 1.3 to 2 times the area moved the energy by 0.02 eV on average (1%), and 0.19 at most. On ten metallic faces two more held layers moved CO's and O's energies by 0.06 eV on average (2%), and by 0.13 at most. ", "adsorption_energy_eV": {"r²SCAN+rVV10": -0.98, "rev-vdW-DF2": -0.77, "vdW-DF2": -0.68}, "lower_product_from_another_start": {"about": "So in r²SCAN+rVV10 the whole adsorbate is at best metastable. The barrier to this wasn't calculated and may be high, and other products may lie lower.", "binding": "It is split into C4H13NSi2 (bonded to the surface's Ir) and 2 × CH3 (bonded to the surface's Ir). Within the adsorbate 2 Si–C bonds opened."}, "log10_of_the_desorption_rate_per_s": {"about": "Only an estimate, which takes the binding energy for the barrier. Its prefactor of 1e16 per second is assumed, and could be off by two or three powers of ten. Each 0.1 eV of error in the energy is about another, and r²SCAN+rVV10 mostly binds too strongly, so the true rate is probably higher, and may lie outside the range. A reaction may come first.", "150 °C": {"r²SCAN+rVV10": 4, "range_over_the_functionals": [4, 8]}, "300 °C": {"r²SCAN+rVV10": 7, "range_over_the_functionals": [7, 10]}}, "in_r²SCAN+rVV10": {"geometry": {"about": "A bond here is a distance within 0.4 Å of the sum of two covalent radii, or 0.3 Å with H, and a partial one within about 0.7 Å.", "binding": "Its H is near enough to the surface's Ir for a long or partial bond.", "bonds_to_the_surface": {"adsorbate H (which had bonds to 1 C) to surface Ir": {"ang": [2.11], "bond_index_ICOBI": [0.06]}}, "height_of_its_lowest_C_over_the_outermost_Ir_ang": 3.15, "its_most_changed_bonds_free_and_adsorbed_ang": {"C–H": [[1.093, 1.117], [1.092, 1.103], [1.093, 1.103], [1.093, 1.098]], "Si–C": [[1.869, 1.882], [1.871, 1.866], [1.871, 1.868], [1.869, 1.867]]}, "largest_move_in_the_slab_but_for_H_ang": {"Ir": 0.02}, "shortest_distance_to_its_periodic_images_ang": 3.37}, "parts_of_the_energy_eV": {"straining_the_slab": 0.0, "straining_the_adsorbate": 0.09, "between_its_periodic_images_without_the_slab": -0.03, "joining_the_two_in_those_shapes": -1.04}, "rVV10's_term_within_the_whole_eV": -0.76, "bader_charges_e": {"net_on_the_adsorbate's_atoms": 0.05, "at_its_closest_bonds_before_and_after": {"adsorbate H (which had bonds to 1 C)": [-0.01, -0.03], "surface Ir": [-0.07, -0.04]}}, "dipole_of_the_free_adsorbate_debye": 0.47, "work_function_clean_and_covered_eV": [5.63, 4.87], "d_band_centre_of_the_clean_site_from_the_fermi_level_eV": {"Ir": -2.32}, "other_relaxed_structures": [{"binding": "1 of its H is bonded to 1 Ir of the surface.", "closest_bonds": ["adsorbate H (which had bonds to 1 C) to surface Ir, 2.00 Å"], "energy_from_the_same_zero_eV": -0.95}, {"binding": "Its H is near enough to the surface's Ir for a long or partial bond.", "closest_bonds": ["adsorbate H (which had bonds to 1 C) to surface Ir, 2.14 Å"], "energy_from_the_same_zero_eV": -0.95}], "structure": {"about": "In Å, from the slab's nearest atom, with z along the outward normal.", "cell_ang": [[10.844, 0.0, 0.0], [-5.422, 9.391, 0.0], [0.0, 0.0, 31.0]], "adsorbate": ["Si -4.13 0.60 4.16", "C -3.79 2.33 3.54", "H -3.81 2.33 2.44", "H -4.55 3.05 3.87", "H -2.81 2.70 3.84", "C -5.76 0.01 3.47", "H -5.68 -0.13 2.38", "H -6.57 0.73 3.63", "H -6.06 -0.96 3.88", "C -4.24 0.65 6.03", "H -3.37 1.10 6.49", "H -4.38 -0.35 6.45", "H -5.11 1.25 6.31", "C -0.05 0.12 3.13", "Si -1.30 -0.89 4.10", "C -1.03 -0.51 5.91", "C -0.97 -2.69 3.74", "N -2.92 -0.53 3.63", "H -0.12 -0.27 2.09", "H 0.99 -0.01 3.44", "H -0.28 1.19 3.10", "H -1.09 0.56 6.12", "H -1.75 -1.02 6.55", "H -0.03 -0.84 6.20", "H 0.08 -2.95 3.88", "H -1.22 -2.93 2.70", "H -1.57 -3.35 4.37", "H -3.21 -1.05 2.80"], "nearest_atoms_of_the_slab": ["Ir 0.00 0.00 0.00", "Ir -5.43 0.00 -0.01", "Ir -4.07 2.35 -0.01", "Ir -1.36 -2.36 -0.02", "Ir -2.72 -0.01 -0.01", "Ir -4.07 -2.35 -0.01", "Ir 1.36 -2.36 -0.02", "Ir -8.13 0.00 -0.02", "Ir -6.78 -2.35 -0.02", "Ir 0.00 -4.70 -0.02", "Ir -1.36 2.35 -0.02", "Ir -2.71 -4.70 -0.02", "Ir -2.71 4.70 -0.02", "Ir -6.78 2.35 -0.02", "Ir 1.36 2.35 -0.02"]}}, "as_the_other_functionals_relaxed_it": {"rev-vdW-DF2": {"lattice_longer_by_percent": 0.6, "distance_from_its_H_to_Ir_ang": 2.27}, "vdW-DF2": {"lattice_longer_by_percent": 4.0, "binding": "No atom of it is within bonding distance of the surface, and it has no ordinary hydrogen bond.", "distance_from_its_H_to_Ir_ang": 2.76}}, "orbital_levels_from_the_vacuum_eV": {"about": "An empty level within 1.2 eV of the vacuum is left out.", "r²SCAN+rVV10": {"free_adsorbate": {"highest_filled": -5.75}}}, "runs_below": "They are those on the slab with its adsorbate, and any that ran out of memory. The references' had like inputs, and are left out with their warnings. The first steps were stopped after six on purpose, which the DFT code can call a failure.", "run_times": ["run in the DFT code that needed more memory, 2 runs: 43 to 524 s each on 8 vCPUs (AMD EPYC).", "relaxations with a learned potential, and not DFT (92 atoms): 43 s on one shared H100.", "search for poses with the learned potential PET-MAD-S 1.6.0 and D3 (92 atoms): 833 s on 16 vCPUs (Intel Xeon).", "r²SCAN+rVV10 first steps from several poses in the DFT code, 3 runs (92 atoms): 861 to 1,758 s each on 8 vCPUs (AMD EPYC, Intel Xeon).", "r²SCAN+rVV10 relaxation, 5 runs (92 atoms): 139 to 689 s each on 8 vCPUs (AMD EPYC, Intel Xeon).", "r²SCAN+rVV10 single point, 5 runs (92 atoms): 356 to 1,061 s each on 8 vCPUs (AMD EPYC).", "r²SCAN+rVV10 single point (92 atoms): 1,761 s on 16 vCPUs (Intel Xeon).", "rev-vdW-DF2 relaxation, 2 runs (92 atoms): 340 to 855 s each on 8 vCPUs (AMD EPYC, Intel Xeon).", "rev-vdW-DF2 single point, 2 runs (92 atoms): 89 to 109 s each on 8 vCPUs (AMD EPYC).", "vdW-DF2 relaxation, 2 runs (92 atoms): 1,663 to 1,738 s each on 8 vCPUs (Intel Xeon).", "vdW-DF2 single point, 2 runs (92 atoms): 108 to 244 s each on 16 vCPUs (Intel Xeon)."]}